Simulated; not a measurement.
{"property": "migration barrier of a dopant or an impurity", "host": "Co", "host_structure": "hcp", "guest": "F", "defect": "interstitial F", "definition": "The highest point of the lowest path that was found on which the guest can travel without end in at least one direction, counted from the defect's lowest form (a form is a relaxed local minimum). As for diffusion in equilibrium, the path needn't pass through that form, though a guest that starts there has to get out of it first. The guest may take a host atom's site while that atom stays beside it (within 3.3 Å for the lowest form, unless the path has a lower one, and about 4.7 Å on the way). It leaves out the energy to form the defect, and any trapping at others.", "method": "Plane-wave PAW DFT in our DFT code, on the host's r²SCAN lattice, with the supercell fixed and all atoms free. Forms were relaxed from many starts and joined by climbing-image elastic bands, in r²SCAN at 420 eV, in 96 sites with 2×2×2 k-points. In all it took 13 relaxations and 21 bands in r²SCAN. r²SCAN's barrier is from single points on the deciding structures, at 520 eV with 5×5×4 k-points. The moments were free, from one start in which none was reversed. There is no zero-point, thermal, spin–orbit or added dispersion term.", "known_errors": "r²SCAN missed 13 measured barriers of H, C, N and O in elemental metals by 0.18 eV on average (at worst 0.60 too high). No compound was checked. The search can miss a lower form or path. A second one, with other random starts and twice the effort, moved 3 of 97 barriers by over 0.1 eV. VASP, on the same structures, came within 0.02 eV of 18 r²SCAN barriers of closed-shell defects in hosts with a gap, on average, and 0.11 at worst.", "doubts": ["In r²SCAN this host's supercell distorts by itself, as its close-packed layers shift by about 0.02 Å into pairs, which gains about 0.3 eV. That is probably the functional's error. The resting form and the saddle needn't keep the same amount of it, so the barrier and any activation energy may be off by a part of that gain."], "migration_barrier_eV": {"r2SCAN": 0.35}, "r2SCAN_barrier_is_for_travel": "in all three dimensions", "directions": {"about": "These are r²SCAN's as relaxed, and those by extent count from form A. Directions and planes are in the conventional cell, and stand for their equivalents, which together may span more dimensions than one path does. All but the lowest had a lighter search, and so are upper bounds.", "r2SCAN_barriers_by_extent_of_travel_eV": {"in all three dimensions": 0.38}}, "path": {"about": "Structures and energies here are r²SCAN's as relaxed, before the final single points, and energies count from form A. A letter stands for all of a form's copies by symmetry, and a hop may be taken either way. Up to five of the lowest forms are listed, with those on the path. Other atoms than those named may lie well off their sites.", "forms": {"A": {"r2SCAN_energy_eV": 0.0, "is": "F between the sites. Nearest to the guest are 4 Co at 1.88 to 2.04 Å and 1 Co at 2.28 Å."}, "B": {"r2SCAN_energy_eV": 0.0, "is": "F between the sites. Nearest to the guest are 4 Co at 1.88 to 1.89 Å."}, "C": {"r2SCAN_energy_eV": 0.03, "is": "F between the sites. Nearest to the guest are 6 Co at 2.00 Å."}}, "hops": [{"hop": 1, "between": ["A", "C"], "largest_moves": "F by 1.6 Å", "r2SCAN_energies_along_it_eV": [0.0, -0.02, 0.19, 0.38, 0.21, 0.0], "is_the_highest": true, "its_moments_or_occupations_change_on_the_way": true}], "a_sequence_of_hops_that_repeats": [1, 1], "at_the_highest_saddle": "Nearest to the guest are 3 Co at 1.90 to 1.93 Å and 3 Co at 2.24 to 2.31 Å."}, "r2SCAN_as_relaxed_by_sites_in_the_supercell_eV": {"96": 0.38}, "structures": {"about": "The cells are the host's r²SCAN ones. The atoms are those within 4.5 Å of the guest, in Å from it, as r²SCAN relaxed them. The saddle needn't lie beside the lowest form.", "space_group": "P6_3/mmc (194)", "conventional_cell_ang": [[2.472, 0.0, 0.0], [-1.236, 2.141, 0.0], [0.0, 0.0, 4.018]], "supercell_ang": [[9.887, 0.0, 0.0], [-4.944, 8.563, 0.0], [0.0, 0.0, 12.053]], "lowest_form": ["F 0.00 0.00 0.00", "Co 0.00 -1.87 -0.26", "Co -1.62 0.93 -0.26", "Co 1.62 0.94 -0.24", "Co 0.00 0.00 2.04", "Co 0.01 0.00 -2.28", "Co 2.50 -1.44 -0.18", "Co -2.51 -1.44 -0.18", "Co -0.01 2.89 -0.18", "Co -2.48 -0.01 1.86", "Co -1.23 2.16 1.86", "Co -1.25 -2.15 1.86", "Co 1.24 2.16 1.86", "Co 1.26 -2.15 1.86", "Co 2.49 -0.02 1.86", "Co -2.49 -0.04 -2.22", "Co -1.21 2.18 -2.22", "Co 1.23 2.18 -2.21", "Co 2.50 -0.04 -2.21", "Co -1.27 -2.15 -2.22", "Co 1.29 -2.15 -2.21", "Co 1.30 -3.64 -0.16", "Co -1.30 -3.64 -0.16", "Co 3.80 0.70 -0.17", "Co 2.50 2.95 -0.17", "Co -3.80 0.70 -0.16", "Co -2.50 2.95 -0.16", "Co 1.24 0.73 3.86", "Co -0.01 -1.44 3.87", "Co -1.26 0.73 3.87", "Co 1.24 0.72 -4.19", "Co -0.01 -1.43 -4.19", "Co -1.25 0.72 -4.19"], "highest_saddle": ["F 0.00 0.00 0.00", "Co 0.73 1.43 -1.02", "Co -0.87 -1.35 -1.02", "Co -0.80 0.46 1.69", "Co 1.82 -1.05 -0.76", "Co 1.83 0.46 1.33", "Co 0.52 -1.81 1.33", "Co -1.98 1.14 -0.78", "Co 0.53 2.57 1.27", "Co -1.97 -1.74 1.27", "Co -0.74 0.42 -2.81", "Co 3.04 1.13 -0.70", "Co 0.54 -3.20 -0.70", "Co 1.76 0.39 -2.82", "Co 0.54 -1.71 -2.82", "Co -1.95 2.56 1.26", "Co -3.19 0.41 1.26", "Co -0.74 3.31 -0.70", "Co -3.24 -1.01 -0.70", "Co 0.51 1.18 3.39", "Co -0.77 -1.04 3.39", "Co 2.98 -1.72 1.27", "Co 1.70 -0.98 3.30", "Co 1.78 3.35 -0.69", "Co -2.02 -3.22 -0.69", "Co 0.46 2.64 -2.86", "Co -2.06 -1.72 -2.86", "Co -2.05 1.18 3.39", "Co 3.00 2.58 1.27", "Co -0.74 -3.89 1.27", "Co -1.97 2.57 -2.74", "Co -3.21 0.42 -2.74", "Co 4.22 -1.00 -0.71", "Co 2.98 -3.15 -0.71", "Co 2.99 -1.72 -2.75", "Co 4.24 0.42 1.27", "Co 1.76 -3.88 1.27"]}, "warnings_in_any_run_including_those_set_aside": {"cutoff_below_recommended": "The cutoff of 420 eV is below the recommended 500 eV.", "barrier_in_doubt": "The path is highest at an end point, so it has no barrier, to the accuracy of force_tolerance.", "neb_electronic_states": "The barrier may be based on energies from two different electronic states.", "neb_end_point": "The first end point is at least 0.022 eV higher than another geometry on the same side of the energy maximum, so the barrier from this end point is underestimated."}, "run_times": ["a stretch of the search, which is many r²SCAN relaxations and elastic bands, in our DFT code, 4 runs (97 atoms): 1,985 to 6,634 s each on 32 vCPUs (AMD EPYC).", "r²SCAN single point, at the higher cutoff and on the finer mesh, in our DFT code, 4 runs (97 atoms): 574 to 823 s each on 16 vCPUs (AMD EPYC).", "r²SCAN single point, at the higher cutoff and on the finer mesh, in our DFT code, 4 runs (97 atoms): 523 to 598 s each on 32 vCPUs (AMD EPYC)."]}